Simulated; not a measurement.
{"formula": "Ba2NiSb2", "space_group": "Ibam", "property": "magnetic ground state among collinear orders", "method": {"name": "r²SCAN+rVV10", "program": "dft", "known_error": "On metals of V to Ni other than oxides and halides in our tests, it told rightly whether a magnet has a net moment or is an antiferromagnet in 82 of 96, made strong magnets' net moments 14% too large on average, and gave moments to 13 of 22 that have no magnetic order. Its competing phases and elements may have used any of our builds. Put on one zero, their energies agreed within 0.13 meV per atom in nine of ten, but about one magnetic run in fifty ended in another state."}, "notes": ["The moments are spins alone, and a site's is that within a sphere whose radius is about 0.4 of its atom's shortest bond.", "The values with spin–orbit coupling rest on a further run, with no atom moved and the spins started along c. All the others leave it out.", "Plain r²SCAN's moments in the antiferromagnetic metals that we tested were about right where the measured ones are large, but 1 to 2 μB too high where those are about 2 μB or less. Plain r²SCAN also gives moments, small or large, to many metals that have no magnetic order."], "caution": "Some of these results are doubtful; see the notes after them.", "values": {"magnetic_order": "antiferromagnetic", "kind_of_order_is_decided_in_this_method": false, "net_moment_μB_per_formula_unit": 0.0, "site_moments_μB": {"Ni": [0.24, -0.24]}, "with_spin_orbit": {"sizes_of_spin_moments_μB": {"Ni": 0.2}}, "without_it_on_the_same_k_points": {"sizes_of_spin_moments_μB": {"Ni": 0.18}}, "list_of_orders": [{"order": "the ground state's order (spins opposed in half of the Ni–Ni pairs at 3.35 Å, none at 7.11 Å and half at 7.88 Å)", "energy_meV_per_magnetic_atom": 0.0}, {"order": "parallel spins", "energy_meV_per_magnetic_atom": 0}, {"order": "spins opposed in half of the Ni–Ni pairs at 3.35 Å, all at 7.11 Å and half at 7.88 Å", "energy_meV_per_magnetic_atom": 0.4}, {"order": "spins opposed in all of the Ni–Ni pairs at 3.35 Å, none at 7.11 Å and none at 7.88 Å", "energy_meV_per_magnetic_atom": 1.0}]}, "structure": {"cell": {"a": 7.113, "b": 14.068, "c": 6.698}, "sites": [["Ba", "8j", 0.1921, 0.3606, 0], ["Ni", "4a", 0, 0, 0.25], ["Sb", "8j", 0.1851, 0.1014, 0]], "relaxed_in": "r²SCAN+rVV10", "starting_structure": "a calculated one from the Open Quantum Materials Database"}, "ground_state": {"method": "r²SCAN+rVV10", "program": "dft", "energy_above_hull_meV_per_atom": 121}, "notes_on_the_results": {"notes": ["By their coarse meshes of k-points, the list's energies can be several meV off.", "The magnetic order is undecided, since the lowest states are too close to rank with confidence. The values are for one of them. Spins are opposed in half of the Ni–Ni pairs at 3.35 Å. The spins form (011) layers 3.0 Å apart, two up and two down. DFT often gives a metal weak moments that the real one lacks, so this one's may not be real.", "This is the lowest state found from ten collinear starts. The list's distances and energies, per Ni, are from rougher runs with fewer k-points, on the structure relaxed from parallel spins. With the full k-points, and relaxed only where that promised a gain, this state lies 0.5 meV per Ni below parallel spins. Relaxing this order promised next to no gain, so its structure is the one to which the parallel start relaxed. The list leaves out further states, from +2.1 up."]}}